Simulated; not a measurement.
{"formula": "PuAm2O6", "space_group": "P-3m1", "property": "relaxed structure and formation energy", "method": {"name": "r²SCAN", "program": "dft", "known_error": "On compounds of Pa to Cm in our tests, with or without rVV10, it missed over 50 measured formation enthalpies by 0.07 to 0.08 eV per atom and 147 volumes by 2.2% on average."}, "notes": ["DFT took every step of the relaxation. No distortion of lower symmetry was looked for, except any that an order of spins or orbitals brings, so the crystal may be unstable against one.", "The values with spin–orbit coupling rest on a further run, with no atom moved and the spins started along c. All the others leave it out. With Pa to Cm we haven't tested the coupling's effect on the formation energy against measurement, and it can differ much between functionals and between programs.", "The hull is built from a list of measured and predicted phases of these elements, in the same method. Most of those were relaxed by a learned potential and then loosely by DFT, which in a few left the potential's cell as it was.", "In our tests the cohesive energies of Th to Cm missed by up to 1 eV per atom.", "The density takes Pu's mass number as 244.", "The density takes Am's mass number as 243.", "The states at the Fermi level are averaged over about 0.1 eV.", "A label such as O1 counts that element's sites, in the structure's order.", "Nearly all the compounds of Am from which the hull is built are copies of like elements' compounds, so a missing competing phase is likelier than usual.", "A partly filled 5f shell has several states in r²SCAN, and a calculation can end in one that is up to 0.1 eV per atom above the lowest, with another gap and another ranking of the magnetic orders. In our tests against measurement, r²SCAN bound trivalent americium too weakly, by about 0.8 eV for each Am atom, and tetravalent by 0.4. So it can make americium divalent where it really isn't.", "The moments on plutonium and americium are the spins alone, without the orbital moment, which opposes the spin and is usually as large or larger. The real moments on plutonium and americium, and their order, may be quite different, or they may vanish.", "r²SCAN can give a metal moments that are too large, or that the real one lacks, and can choose the wrong order."], "caution": "Some of these results are doubtful; see the notes after them.", "structure": {"cell": {"a": 3.816, "c": 9.29}, "sites": [["Pu", "1a", 0, 0, 0], ["Am", "2d", "1/3", "2/3", 0.333], ["O", "2c", 0, 0, 0.2436], ["O", "2d", "1/3", "2/3", 0.0766], ["O", "2d", "1/3", "2/3", 0.5843]], "relaxed_in": "r²SCAN", "before_relaxation": {"source": "a guess, made by putting other elements into another crystal's structure, with its cell estimated from like compounds, by learned potentials and a fit to DFT's volumes", "space_group": "P-3m1", "cell": {"a": 3.816, "c": 9.346}, "sites": [["Pu", "1a", 0, 0, 0], ["Am", "2d", "1/3", "2/3", 0.3326], ["O", "2c", 0, 0, 0.246], ["O", "2d", "1/3", "2/3", 0.079], ["O", "2d", "1/3", "2/3", 0.5837]]}}, "values": {"formation_energy_eV_per_atom": -3.258, "energy_above_hull_meV_per_atom": 1, "cohesive_energy_eV_per_atom": 6.02, "band_gap_eV": 0.0, "states_at_fermi_level_per_eV_per_atom": 0.66, "unenhanced_sommerfeld_coefficient_mJ_per_K2_per_mol_of_atoms": 1.55, "density_g_per_cm3": 11.71, "volume_Å3_per_atom": 13.02, "magnetic_order": "ferromagnetic", "kind_of_order_is_decided_in_this_method": true, "net_moment_μB_per_formula_unit": 14.0, "formation_energy_with_spin_orbit_eV_per_atom": -3.345, "band_gap_with_spin_orbit_eV": 0.0, "states_at_fermi_level_with_spin_orbit_per_eV_per_atom": 0.84, "dimensions_of_bonding": 3, "is_polar": false, "nearest_neighbours_Å": {"Pu–O": 2.26, "Am–O": 2.33}, "neighbours": {"Pu": "8 O (2 at 2.26 and 6 at 2.32 Å) [PuO₈ cube]", "Am": "8 O (4 at 2.33, 3 at 2.35 and 1 at 2.38 Å) [AmO₈ cube]", "O1": "1 Pu at 2.26 Å and 3 Am at 2.35 Å", "O2": "3 Pu at 2.32 Å and 1 Am at 2.38 Å", "O3": "4 Am at 2.33 Å"}, "shortest_distances_of_other_pairs_Å": {"Pu–Am": 3.8, "Am–Am": 3.81, "Pu–Pu": 3.82}, "lowest_mixture_of_other_formulas": [{"formula": "PuAm4O10", "space_group": "C2/m", "share_of_atoms": 0.641, "formation_energy_eV_per_atom": -3.195, "structure_is_by_analogy": true}, {"formula": "Pu4Am3O14", "space_group": "C2/m", "share_of_atoms": 0.359, "formation_energy_eV_per_atom": -3.373, "structure_is_by_analogy": true}], "energy_above_that_mixture_meV_per_atom": 1}, "notes_on_the_results": {"notes": ["One compound that might be among its lowest competing phases, Pu₉AmO₂₀ (structure by analogy, space group P-1, with 30 atoms in its primitive cell), went uncalculated, so the energy above the hull may be too low.", "Through its 8 O, Pu shares edges with 6 Pu and 6 Am. Through its 8 O, Am shares edges with 3 Pu and 9 Am.", "The formation energy is relative to distorted δ-Pu (not its usual form, antiferromagnetic in r²SCAN, unlike the real metal), distorted double hcp Am (antiferromagnetic in r²SCAN, unlike the real metal) and O₂ molecules.", "Another structure of this formula, one built by analogy in space group Immm, lies 1 meV per atom below the crystal, which counts as a tie, and has nearly the same volume.", "The relaxed crystal is itself among the listed phases, one built by analogy with a form of Ce₂ThO₆.", "Plutonium and americium have no stable isotopes, so this crystal is radioactive.", "r²SCAN puts the filled 5f levels of plutonium and americium too high and the empty ones too low, which can close a gap, and then makes its magnetic order unreliable. Such salts are usually insulators, so the real crystal may well have a gap.", "Spin–orbit coupling's change in the states at the Fermi level is so large that it may come from a sharp peak in the density of states, and is then unreliable."]}, "run_times": {"relaxation_and_ground_state": ["r²SCAN single point, 7 runs (spin-polarised): from 24 s (9 atoms, 72 k-points) to 71 s (18 atoms, 128 k-points, light settings) on 4 vCPUs (Intel Xeon), summing to 5.8 min.", "r²SCAN single point, 7 runs (spin-polarised): from 22 s (18 atoms, 128 k-points, light settings) to 59 s (36 atoms, 64 k-points, light settings) on 16 vCPUs, summing to 4.2 min.", "r²SCAN relaxation, 2 runs (spin-polarised): 68 s (9 atoms, 400 k-points, 7 steps) and 2.2 min (18 atoms, 200 k-points, 8 steps) on 16 vCPUs (Intel Xeon).", "r²SCAN single point with band energies, 3 runs (9 atoms, 882 k-points, spin-polarised): from 31 s (bands at 235 k-points) to 39 s (bands at 75 k-points) on 16 vCPUs, summing to 1.8 min.", "r²SCAN single point with density of states (9 atoms, 243 k-points, 1,944-point k-mesh for the density of states, spin-polarised): 18 s on 16 vCPUs (AMD EPYC).", "r²SCAN+SOC single point with density of states (9 atoms, 243 k-points, 1,944-point k-mesh for the density of states): 68 s on 16 vCPUs (AMD EPYC).", "Together these used 3.3 vCPU-hours."]}}